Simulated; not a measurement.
{"formula": "RbSn2(PO4)3", "space_group": "R-3", "property": "Seebeck coefficient against doping and temperature", "of": {"carriers": "electrons"}, "method": {"name": "Boltzmann equation at a constant relaxation time, on HSE06's bands with spin–orbit coupling, as our own script fitted them to its levels and r²SCAN's", "program": "The DFT code and BoltzTraP2 26.3.1", "known_error": "In our only tests with gaps over 1 eV in r²SCAN, on three oxides and TiCoSb, whose gaps reach 2.2 eV, it fell short of all 14 measured coefficients, typically by a third. Our checks add no k-points between the lines that a note describes, so a value can occasionally be off by several times what they show, above all where many bands cross near an edge, as in a supercell."}, "notes": ["Each mass is that of one parabolic band with as many electrons and the same conductivity or Seebeck coefficient.", "The values without an axis are for grains of all orientations side by side.", "While one sign of carrier conducts, the coefficient depends on how the relaxation time changes with energy, and not on its length. The second set of values has scattering in proportion to the density of states, which in doped crystals missed measurements by more, nearly always falling short, and sometimes had the wrong sign.", "The highest power factor is sought among the dopings of 10¹⁷ to 10²¹ per cm³ that give the coefficient the carriers' own sign, and leave the Fermi level within 0.5 eV of the gap.", "Doping only moves the Fermi level in the static crystal's bands, which is crude at 10²¹ per cm³. Phonon drag and polarons are left out, and whether the crystal can be so doped or so heated isn't calculated.", "The remaining notes are on the crystal's structure and ground state.", "The gap in r²SCAN is typically 20 to 30% too narrow, by our tests."], "caution": "Some of these results are doubtful; see the notes after them.", "values": {"net_doping_per_cm3": [1e+18, 1e+19, 1e+20, 1e+21], "seebeck_coefficient_microvolt_per_K": {"300 K": [-406, -215, -70, null], "600 K": [-497, -301, -127, null], "900 K": [-550, -354, -169, null]}, "seebeck_coefficient_with_scattering_by_density_of_states_microvolt_per_K": {"300 K": [-362, -174, -44, null], "600 K": [-448, -254, -88, null], "900 K": [-499, -303, -123, null]}, "seebeck_coefficient_by_axis_microvolt_per_K": {"a": {"300 K": [-406, -215, -70, null], "600 K": [-497, -301, -127, null], "900 K": [-551, -354, -170, null]}, "c": {"300 K": [-406, -215, -70, null], "600 K": [-497, -301, -127, null], "900 K": [-550, -353, -169, null]}}, "conductivity_over_relaxation_time_1e18_per_ohm_m_s": {"300 K": [0.054, 0.54, 5.1, null], "600 K": [0.052, 0.52, 5.0, null], "900 K": [0.051, 0.5, 4.9, null]}, "conductivity_over_relaxation_time_by_axis_1e18_per_ohm_m_s": {"a": {"300 K": [0.053, 0.52, 5.0, null], "600 K": [0.051, 0.5, 4.8, null], "900 K": [0.049, 0.49, 4.7, null]}, "c": {"300 K": [0.058, 0.58, 5.5, null], "600 K": [0.056, 0.56, 5.4, null], "900 K": [0.054, 0.54, 5.2, null]}}, "fermi_level_above_the_conduction_band_bottom_eV": {"300 K": [-0.06, 0.01, 0.15, null], "600 K": [-0.17, -0.04, 0.13, null], "900 K": [-0.3, -0.12, 0.1, null]}, "conductivity_mass_in_electron_masses": {"300 K": [0.52, 0.52, 0.55, null], "600 K": [0.54, 0.54, 0.56, null], "900 K": [0.56, 0.56, 0.58, null]}, "seebeck_mass_in_electron_masses": {"300 K": [0.51, 0.51, 0.52, null], "600 K": [0.51, 0.51, 0.52, null], "900 K": [0.52, 0.52, 0.53, null]}, "highest_power_factor_over_relaxation_time_1e10_W_per_m_K2_s": {"300 K": 2.9, "600 K": 8.1, "900 K": 14}, "doping_at_that_power_factor_per_cm3": {"300 K": 3e+19, "600 K": 9e+19, "900 K": 2e+20}, "seebeck_coefficient_at_that_power_factor_microvolt_per_K": {"300 K": -134, "600 K": -134, "900 K": -138}, "gap_of_these_bands_eV": 5.71}, "structure": {"cell": {"a": 8.332, "c": 24.115}, "sites": [["Rb", "3a", 0, 0, 0], ["Rb", "3b", 0, 0, 0.5], ["Sn", "6c", 0, 0, 0.1493], ["Sn", "6c", 0, 0, 0.3443], ["P", "18f", 0.0017, 0.2894, 0.2505], ["O", "18f", 0.0299, 0.8265, 0.0955], ["O", "18f", 0.0392, 0.2174, 0.1965], ["O", "18f", 0.0743, 0.8557, 0.3964], ["O", "18f", 0.0896, 0.8593, 0.7042]], "relaxed_in": "r²SCAN", "starting_structure": "a measured one from the Crystallography Open Database"}, "ground_state": {"method": "r²SCAN", "program": "dft", "energy_above_hull_meV_per_atom": 0, "magnetic_order": "none"}, "notes_on_the_results": {"notes": ["The bands are r²SCAN's, corrected by a fit to HSE06's own levels at 34 k-points. Near the edges the fit misses a point that is left out of it by about 1 meV, on average.", "The bands have a gap of 5.71 eV, against a gap of 4.54 eV in r²SCAN with spin–orbit coupling.", "Within 0.3 eV of their bottom, the conduction bands have minima at Γ (one valley).", "The sums count the calculated bands' states within 1.2 eV of the band edges, with BoltzTraP2's limit on the Fermi function's argument (fd._FD_XMAX) set to 60. For the second set, our script finds the mean squared velocity at each energy in bins of 0.005 meV, on up to eight randomly shifted k-meshes.", "BoltzTraP2 interpolated the bands from 441 k-points that symmetry leaves distinct, and misses further points near the edges by about 1 meV. The crystal's lattice planes lie up to 8.0 Å apart, so each k-point near a band edge was put on a line of 16 across the zone, at right angles to those planes. As a check, the sums were repeated with lines of half as many, and with a Fourier series that is smoother from one line to the next, each time with other random shifts. That changes the given tables of Seebeck coefficients and conductivities by 1% or less, with a coefficient's size taken as at least 86 μV/K and at most 500.", "A null Seebeck coefficient at one doping is where the Fermi level would lie over 0.5 eV beyond the gap, which wasn't calculated."]}, "run_times": {"this_property": ["r²SCAN+SOC single point with band energies, 5 runs (36 atoms, 25 k-points): from 20 s (bands at 4 k-points) to 90 s (bands at 59 k-points) on 16 vCPUs (Intel Xeon), summing to 3.5 min.", "Gaussian-process model of a hybrid's correction to the bands, 3 runs: 1 s each on 4 vCPUs (AMD EPYC), summing to 3 s.", "HSE06+SOC single point with band energies, 5 runs (36 atoms, 2×2×2 k-mesh, bands at 6 k-points, light settings): 79 s to 3.7 min each on 32 vCPUs, summing to 14 min.", "r²SCAN+SOC single point with band energies, 6 runs (36 atoms, 25 k-points): from 71 s to 6.8 min (both of those: bands at 64 k-points) on 16 vCPUs (Intel Xeon), summing to 20 min.", "BoltzTraP2, band interpolation and Boltzmann transport, 3 runs (36 atoms, 20 bands): from 19 s to 21 s (both of those: 441 irreducible k-points) on 4 vCPUs (AMD EPYC), summing to 60 s.", "BoltzTraP2, band interpolation and search for valleys (36 atoms, 20 bands, 62 irreducible k-points): 3 s on 4 vCPUs (AMD EPYC).", "Together these used 14 vCPU-hours."]}}